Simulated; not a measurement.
{"formula": "RbAuUTe3", "space_group": "Cmcm", "property": "a calculation that gave no result", "of": {"calculation": "the dielectric response"}, "method": {"name": "the dielectric response, for the crystal as relaxed in r²SCAN+rVV10", "program": "dft"}, "notes": ["Perturbation theory here doesn't take r²SCAN+rVV10 with spin. So this calculation moves atoms for the vibrations and the Born charges, and takes the electronic permittivity from HSE06, or failing that from PBEsol. It also repeats the whole in PBEsol, for comparison.", "The remaining notes are on the crystal's structure and ground state.", "A partly filled 5f shell has several states in r²SCAN, and a calculation can end in one that is up to 0.1 eV per atom above the lowest, with another gap and another ranking of the magnetic orders.", "The ground state's moments on uranium are the spins alone, without the orbital moments that spin–orbit coupling brings. The real moments on uranium, and their order, may be quite different, or they may vanish.", "Without spin–orbit coupling, a narrow gap in r²SCAN+rVV10 of a compound of Sb, Te, Hg or Tl can be too wide as well as too narrow.", "With spin–orbit coupling a gap in r²SCAN+rVV10 is usually too narrow, so it needn't be nearer the real one than the gap without.", "r²SCAN+rVV10 can choose the wrong magnetic order, or give one to a crystal that really has none."], "caution": "The crystal's structure or ground state is in some doubt; see the notes after the results.", "structure": {"cell": {"a": 4.383, "b": 16.024, "c": 11.392}, "sites": [["Rb", "4c", 0, 0.2474, 0.25], ["Au", "4c", 0, 0.538, 0.25], ["U", "4a", 0, 0, 0], ["Te", "4c", 0, 0.9299, 0.25], ["Te", "8f", 0, 0.3678, 0.5498]], "relaxed_in": "r²SCAN+rVV10", "starting_structure": "a calculated one from the Materials Project"}, "ground_state": {"method": "r²SCAN+rVV10", "program": "dft", "energy_above_hull_meV_per_atom": 0, "magnetic_order": "antiferromagnetic", "kind_of_order_is_decided_in_this_method": false}, "notes_on_the_results": {"notes": ["The electrons did not reach self-consistency.", "The remaining notes are on the crystal's structure and ground state.", "The magnetic order is undecided, since the lowest states are too close to rank with confidence."]}, "run_times": {"this_calculation": ["r²SCAN+rVV10 finite-difference Γ-point phonons with their ground state, with its SCF unconverged (24 atoms, 60 k-points, spin-polarised): 13 min on 16 vCPUs (Intel Xeon).", "r²SCAN+rVV10 single point with Berry-phase polarisation, 4 runs (24 atoms, 108 k-points, spin-polarised): 23 to 44 min each on 16 vCPUs, summing to 2.2 h.", "r²SCAN+rVV10 single point with Berry-phase polarisation, with its SCF unconverged, 6 runs (24 atoms, 108 k-points, spin-polarised): 15 to 45 min each on 16 vCPUs, summing to 3.2 h.", "Together these used 91 vCPU-hours."]}}